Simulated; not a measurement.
{"material": "amorphous SrZrO₃ on GaN", "family": "amorphous insulators on GaN and silicon carbide", "design": {"channel": "GaN", "host": "Sr", "guest": "Zr", "share": 0.5, "nitrogen": 0}, "what": "one cell of amorphous SrZrO₃", "formula": "Sr20Zr20O60", "method": "Quenched from the melt with the learned potential PET-MAD, which also gave the vibrations, and relaxed with its cell in r²SCAN (our DFT code). The gap with vibrations is from one snapshot, so its difference from the gap at rest is noisy. A gap is at Γ. It passes over one filled level for every 20 anions, and up to as many empty ones that are spread over fewer than ten atoms. The optical permittivity is from r²SCAN in VASP.", "check_against_measurements": {"summary": "Barriers for holes were compared with 18 photoemission values from three groups, mostly of simple oxides on GaN. A change of insulator within one group's values was 0.63 eV off, against 1.03 eV for predicting no change, but among the metal oxides alone it was hardly better than predicting no change. Barriers for electrons failed the same check (1.6 eV off, no better than no change), and oxynitrides, the interface's own dipole and the other properties are unchecked.", "properties": {"barrier for holes": {"bar": "missed, with an error in a change of 0.63 eV, where 0.5 was allowed and predicting no change gives 1.03", "least_change_taken_as_resolved": "0.65 eV"}}, "failed": {"barrier for electrons": "an error in a change of 1.63 eV, against a bar of 0.50 and 1.60 for predicting no change"}}, "known_limit": "Against 12 measured cases on GaN and SiC, ten of this method's conduction edges were within about 0.8 eV, as often high as low. MgO's was about 3 eV too low, and that of an oxide of Al and Ti 1.5 eV too high. So a change in the barrier for electrons between insulators was no better than predicting none.", "caveats": ["By our own rule, a cell is partly crystallised if its cations' strongest Bragg peak is over half a perfect crystal's. Glassy ones have 0.15 to 0.4 of it, and some lie between.", "The hybrid's gaps of these glasses can miss those of real films by about 2 eV either way. Silica's is 9.9 eV against a measured 8.9 (Afanas'ev and Stesmans, 2000), and MgO's barriers on GaN are 2.3 eV for holes and 0.1 for electrons, against a measured 1.2 and 2.8 (Supardan and colleagues, 2019)."], "quench_ps": 13.8, "partly_crystallised": false, "density_g_cm3": 4.798, "optical_permittivity_zz": 3.674, "gap_ev": {"r2scan": 3.777, "hse06": 4.785, "dielectric_dependent_pbe0": 5.727, "dielectric_dependent_pbe0_with_vibrations": 5.509}, "cations": {"Sr": {"anions_around": 6.35, "median_bond_angstrom": 2.558}, "Zr": {"anions_around": 5.8, "median_bond_angstrom": 2.098}}, "largest_force_left_ev_angstrom": 0.055, "structure_from_learned_potential": {"lattice_angstrom": [[11.74, 0.0, 0.0], [0.0, 11.74, 0.0], [0.0, 0.0, 11.74]], "sites_fractional": [["O", 0.3787, 0.7268, 0.3347], ["Sr", 0.2533, 0.8983, 0.3382], ["Sr", 0.615, 0.1937, 0.6731], ["Sr", 0.4888, 0.5098, 0.7069], ["O", 0.841, 0.9879, 0.4184], ["O", 0.7806, 0.6096, 0.1041], ["O", 0.1026, 0.6679, 0.8585], ["Sr", 0.2279, 0.1448, 0.2007], ["Sr", 0.9374, 0.5571, 0.9359], ["Zr", 0.7018, 0.2732, 0.1767], ["O", 0.6927, 0.5459, 0.3536], ["O", 0.4843, 0.0091, 0.9797], ["Sr", 0.7263, 0.7241, 0.7067], ["Zr", 0.1405, 0.2233, 0.4736], ["O", 0.6505, 0.5396, 0.5863], ["O", 0.5964, 0.0407, 0.5144], ["O", 0.0604, 0.2393, 0.2986], ["O", 0.8504, 0.3734, 0.8093], ["Sr", 0.0619, 0.5231, 0.5309], ["O", 0.3974, 0.049, 0.6846], ["Zr", 0.501, 0.9281, 0.5925], ["Sr", 0.3261, 0.2825, 0.7172], ["O", 0.4885, 0.3893, 0.3333], ["O", 0.8215, 0.2865, 0.0402], ["O", 0.6923, 0.1825, 0.8667], ["Zr", 0.9711, 0.2851, 0.1534], ["O", 0.8118, 0.7349, 0.9021], ["Zr", 0.7677, 0.9739, 0.5746], ["O", 0.391, 0.5465, 0.5242], ["Sr", 0.6056, 0.6003, 0.0044], ["O", 0.9502, 0.9051, 0.0093], ["O", 0.2716, 0.461, 0.3122], ["Zr", 0.6254, 0.4151, 0.4552], ["O", 0.5381, 0.3336, 0.8134], ["O", 0.8179, 0.7989, 0.2561], ["O", 0.8309, 0.1396, 0.2076], ["O", 0.6726, 0.276, 0.3506], ["Sr", 0.2043, 0.3733, 0.9861], ["O", 0.0612, 0.9226, 0.253], ["O", 0.3309, 0.8957, 0.5326], ["O", 0.1984, 0.9619, 0.0179], ["Zr", 0.2652, 0.6349, 0.8403], ["Zr", 0.8329, 0.7833, 0.065], ["O", 0.4928, 0.3362, 0.5546], ["Zr", 0.8306, 0.5527, 0.2607], ["O", 0.6825, 0.5217, 0.8205], ["Sr", 0.3634, 0.903, 0.8732], ["O", 0.3749, 0.7085, 0.9552], ["O", 0.9857, 0.0736, 0.8404], ["Sr", 0.8276, 0.079, 0.9777], ["O", 0.171, 0.7095, 0.4784], ["O", 0.1485, 0.0426, 0.4735], ["Zr", 0.3511, 0.3947, 0.4512], ["O", 0.178, 0.9499, 0.7739], ["O", 0.1692, 0.1709, 0.6491], ["O", 0.9006, 0.5783, 0.6562], ["O", 0.591, 0.1475, 0.1522], ["O", 0.2165, 0.3722, 0.5529], ["O", 0.8723, 0.8487, 0.6217], ["Sr", 0.9909, 0.8447, 0.8007], ["O", 0.2191, 0.7609, 0.1696], ["O", 0.3024, 0.2254, 0.3972], ["O", 0.3369, 0.7044, 0.7047], ["O", 0.746, 0.3405, 0.5612], ["O", 0.6202, 0.9537, 0.2968], ["Sr", 0.856, 0.2145, 0.42], ["Zr", 0.0872, 0.8546, 0.107], ["Zr", 0.3737, 0.6972, 0.136], ["Zr", 0.394, 0.4368, 0.1938], ["O", 0.5147, 0.7972, 0.1261], ["Sr", 0.4735, 0.208, 0.9757], ["Zr", 0.7783, 0.9697, 0.2567], ["O", 0.8124, 0.1197, 0.6267], ["Sr", 0.1243, 0.5777, 0.2201], ["O", 0.9616, 0.5966, 0.3556], ["Sr", 0.5026, 0.1477, 0.3555], ["O", 0.7274, 0.9285, 0.0877], ["O", 0.2934, 0.471, 0.8189], ["Sr", 0.9598, 0.2249, 0.7107], ["Zr", 0.5294, 0.9698, 0.134], ["O", 0.26, 0.1932, 0.8877], ["Sr", 0.5861, 0.7329, 0.33], ["O", 0.6403, 0.9101, 0.6925], ["O", 0.3917, 0.0142, 0.2282], ["O", 0.2883, 0.5392, 0.0929], ["O", 0.613, 0.3755, 0.0581], ["O", 0.3453, 0.2954, 0.1138], ["O", 0.847, 0.3829, 0.2475], ["Zr", 0.2329, 0.0127, 0.6263], ["O", 0.0748, 0.1878, 0.0483], ["O", 0.5217, 0.7731, 0.529], ["O", 0.4946, 0.5765, 0.1726], ["Zr", 0.6997, 0.3426, 0.903], ["Zr", 0.3402, 0.7078, 0.5077], ["Sr", 0.972, 0.8085, 0.4171], ["O", 0.0332, 0.4306, 0.0928], ["Zr", 0.1352, 0.0823, 0.9144], ["O", 0.0014, 0.3073, 0.5262], ["O", 0.9906, 0.7054, 0.1025], ["Zr", 0.7822, 0.4676, 0.6762]]}, "structure_after_r2scan": {"lattice_angstrom": [[11.573, 0.187, 0.041], [0.187, 12.031, -0.188], [0.041, -0.188, 11.282]], "sites_fractional": [["O", 0.4014, 0.7303, 0.3506], ["Sr", 0.2621, 0.8894, 0.3461], ["Sr", 0.6094, 0.2103, 0.6484], ["Sr", 0.4996, 0.5216, 0.6926], ["O", 0.8455, 0.9911, 0.4196], ["O", 0.7856, 0.6117, 0.1035], ["O", 0.1494, 0.7429, 0.9101], ["Sr", 0.2212, 0.1336, 0.1972], ["Sr", 0.9205, 0.5515, 0.9302], ["Zr", 0.6664, 0.2607, 0.1907], ["O", 0.6994, 0.5519, 0.3456], ["O", 0.4751, 0.9747, 0.9631], ["Sr", 0.7355, 0.7256, 0.6953], ["Zr", 0.153, 0.2495, 0.4641], ["O", 0.6702, 0.5407, 0.5793], ["O", 0.6081, 0.0231, 0.5277], ["O", 0.0505, 0.2372, 0.3013], ["O", 0.8386, 0.366, 0.821], ["Sr", 0.0707, 0.5335, 0.5543], ["O", 0.4156, 0.0847, 0.6774], ["Zr", 0.5181, 0.9328, 0.6312], ["Sr", 0.3025, 0.3264, 0.7222], ["O", 0.5227, 0.3742, 0.288], ["O", 0.7868, 0.2886, 0.0505], ["O", 0.6647, 0.1891, 0.8559], ["Zr", 0.9402, 0.2731, 0.1623], ["O", 0.8089, 0.7331, 0.9024], ["Zr", 0.78, 0.9799, 0.586], ["O", 0.4034, 0.5571, 0.5082], ["Sr", 0.6094, 0.6557, 0.9827], ["O", 0.9517, 0.9003, 0.0128], ["O", 0.3219, 0.4991, 0.2751], ["Zr", 0.6535, 0.4107, 0.4341], ["O", 0.5091, 0.3468, 0.805], ["O", 0.8154, 0.8122, 0.2598], ["O", 0.8265, 0.137, 0.2048], ["O", 0.6626, 0.2321, 0.373], ["Sr", 0.1669, 0.3604, 0.9942], ["O", 0.0756, 0.9063, 0.2528], ["O", 0.3438, 0.8951, 0.5678], ["O", 0.1943, 0.9722, 0.0214], ["Zr", 0.261, 0.6165, 0.8871], ["Zr", 0.8411, 0.7828, 0.0728], ["O", 0.5071, 0.3587, 0.5294], ["Zr", 0.8435, 0.5316, 0.2482], ["O", 0.6754, 0.5159, 0.8252], ["Sr", 0.3289, 0.8668, 0.878], ["O", 0.3993, 0.6951, 0.9638], ["O", 0.9705, 0.0665, 0.8359], ["Sr", 0.7986, 0.0716, 0.9636], ["O", 0.18, 0.7149, 0.488], ["O", 0.2041, 0.0691, 0.4537], ["Zr", 0.3728, 0.4111, 0.4182], ["O", 0.1783, 0.9712, 0.7629], ["O", 0.1721, 0.1966, 0.6372], ["O", 0.9099, 0.5745, 0.6961], ["O", 0.5849, 0.1234, 0.147], ["O", 0.2318, 0.3961, 0.5268], ["O", 0.8825, 0.8432, 0.612], ["Sr", 0.9981, 0.8516, 0.797], ["O", 0.2338, 0.7454, 0.1661], ["O", 0.3087, 0.2557, 0.3645], ["O", 0.331, 0.667, 0.7232], ["O", 0.7591, 0.3418, 0.5599], ["O", 0.6107, 0.9529, 0.3047], ["Sr", 0.8654, 0.2053, 0.4288], ["Zr", 0.1015, 0.8405, 0.0947], ["Zr", 0.3949, 0.6783, 0.1696], ["Zr", 0.4188, 0.4172, 0.1387], ["O", 0.5251, 0.7845, 0.1484], ["Sr", 0.4555, 0.1748, 0.9439], ["Zr", 0.7671, 0.9787, 0.2583], ["O", 0.8209, 0.1266, 0.6302], ["Sr", 0.1311, 0.5758, 0.2192], ["O", 0.9638, 0.5898, 0.3564], ["Sr", 0.4873, 0.1243, 0.3682], ["O", 0.7195, 0.9237, 0.0845], ["O", 0.182, 0.4773, 0.8214], ["Sr", 0.9676, 0.2329, 0.7178], ["Zr", 0.525, 0.9535, 0.1275], ["O", 0.2312, 0.1975, 0.8713], ["Sr", 0.6109, 0.7437, 0.3563], ["O", 0.6666, 0.9214, 0.7215], ["O", 0.385, 0.0033, 0.2242], ["O", 0.285, 0.5211, 0.0456], ["O", 0.5662, 0.338, 0.0544], ["O", 0.3293, 0.2816, 0.0928], ["O", 0.8086, 0.3653, 0.2803], ["Zr", 0.2538, 0.0438, 0.6256], ["O", 0.0517, 0.1941, 0.0463], ["O", 0.5398, 0.7726, 0.5769], ["O", 0.5108, 0.5569, 0.1258], ["Zr", 0.6715, 0.3443, 0.9062], ["Zr", 0.344, 0.7113, 0.5374], ["Sr", 0.973, 0.8032, 0.4056], ["O", 0.9842, 0.4354, 0.1277], ["Zr", 0.1219, 0.0819, 0.9121], ["O", 0.0089, 0.3279, 0.5325], ["O", 0.9983, 0.7008, 0.104], ["Zr", 0.7889, 0.4651, 0.6828]]}, "run_times": ["r²SCAN and HSE06 on the channel's crystal in our DFT code (4 atoms): 11 s on 16 vCPUs (Intel Xeon).", "melt, quench and vibrations of the glass with PET-MAD, 6 runs (100 atoms): 1,918 to 2,003 s each on 4 vCPUs (AMD EPYC).", "r²SCAN relaxation of the glass in our DFT code, 6 runs (100 atoms): 253 to 902 s each on 16 vCPUs (AMD EPYC, Intel Xeon).", "levels of the glass in our DFT code, once with HSE06 and twice with dielectric-dependent PBE0, 6 runs (100 atoms): 263 to 706 s each on 16 vCPUs (AMD EPYC, Intel Xeon).", "melt and quench of the insulator on the channel with PET-MAD, 10 runs (282 atoms): 787 to 1,663 s each on 16 vCPUs (AMD EPYC, Intel Xeon).", "r²SCAN relaxation of the stack in our DFT code, 10 runs (372 atoms): 418 to 1,068 s each on 16 vCPUs (AMD EPYC, Intel Xeon)."]}